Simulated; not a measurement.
{"formula": "La2Ni4AuAs3", "space_group": "P-4m2", "property": "plasma frequency and Fermi velocity", "method": {"name": "r²SCAN", "program": "The DFT code and BoltzTraP2 26.3.1", "known_error": "In our tests on 28 metals, its plasma frequencies missed the measured ones by 13% in the median and were mostly too high, most of all in the magnets Fe and FeSn, at 1.7 and 2.6 times the measured."}, "notes": ["BoltzTraP2 interpolated the bands from 288 irreducible k-points. The sums over the Fermi surface are at 300 K, without spin–orbit coupling. The plasma frequency is Drude's, unscreened. All electrons are taken to have one mean free path λ, which isn't calculated. Correlations that make electrons heavier are left out."], "values": {"plasma_frequency_eV": 3.24, "rms_fermi_velocity_1e5_m_per_s": 3.84, "resistivity_times_mean_free_path_1e-16_ohm_m2": 19.4, "lowest_plasma_frequency_eV": 1.74, "highest_plasma_frequency_eV": 3.77, "resistivity_times_mean_free_path_along_best_axis_1e-16_ohm_m2": 14.7, "resistivity_times_mean_free_path_along_worst_axis_1e-16_ohm_m2": 55.7}, "structure": {"cell": {"a": 4.253, "c": 9.603}, "sites": [["La", "2g", 0, 0.5, 0.2409], ["Ni", "1a", 0, 0, 0], ["Ni", "1b", 0.5, 0.5, 0], ["Ni", "2g", 0, 0.5, 0.6302], ["Au", "1c", 0.5, 0.5, 0.5], ["As", "1d", 0, 0, 0.5], ["As", "2g", 0, 0.5, 0.8748]], "relaxed_in": "r²SCAN", "starting_structure": "a calculated one from the Alexandria database"}, "ground_state": {"method": "r²SCAN", "program": "dft", "energy_above_hull_meV_per_atom": 52, "magnetic_order": "none"}, "notes_on_the_results": {"notes": ["The plasma frequency is 3.77 eV in the ab plane and 1.74 along c, with a root mean square of 3.24. On their own k-mesh, these sums have 0.47 states per eV and atom at the Fermi level.", "The resistivity times λ is 14.7 × 10⁻¹⁶ Ω m² in the ab plane and 55.7 along c, with a harmonic mean of 19.4."]}, "run_times": {"this_property": ["r²SCAN single point with band energies (10 atoms, 256 k-points, bands at 56 k-points): 29 s on 4 vCPUs (AMD EPYC).", "r²SCAN single point with band energies, 4 runs (10 atoms, 256 k-points): from 19 s (bands at 126 k-points) to 34 s (bands at 320 k-points) on 16 vCPUs (AMD EPYC), summing to 1.8 min.", "BoltzTraP2, band interpolation and Boltzmann transport, 3 runs (10 atoms, 7 bands): from 6 s (288 irreducible k-points) to 9 s (126 irreducible k-points) on 4 vCPUs (Intel Xeon), summing to 23 s.", "Together these used 33 vCPU-minutes."]}}